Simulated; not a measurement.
{"formula": "Co7Ru", "space_group": "Fm-3m", "property": "Mössbauer parameters", "of": {"nucleus": "99Ru"}, "method": {"name": "r²SCAN", "program": "dft", "known_error": "In our tests its isomer shifts missed 11 measured ones by 0.06 mm/s on average, of a range of 1.9."}, "notes": ["The parameters are for atoms at rest. Velocities are for the γ ray of 89.4 keV.", "The hyperfine field rests on the calculated magnetic order, leaves out its orbital and dipolar parts, which can be as large, and isn't given as a value. In our tests on two oxides, with parallel spins, it was 0.9 and 2.9 times the measured one.", "The isomer shift is against Ru metal, from the density at the nucleus by a straight line that is fitted to the measured shifts of 11 sites. Four of those are complex ions, which we calculated in salts of our own choice.", "The remaining notes are on the crystal's structure and ground state.", "r²SCAN puts the magnetic metals Cr, Fe and Co too low in energy beside many of their compounds, so one that has been made can seem unstable, most of all where that element is among its competing phases.", "r²SCAN can give a metal moments that are too large, or that the real one lacks, and can choose the wrong order."], "caution": "The crystal's structure or ground state is in some doubt; see the notes after the results.", "structure": {"cell": {"a": 7.149}, "sites": [["Co", "4a", 0, 0, 0], ["Co", "24d", 0, 0.25, 0.25], ["Ru", "4b", 0.5, 0.5, 0.5]], "relaxed_in": "r²SCAN", "starting_structure": "a calculated one from the Alexandria database"}, "values": {"sites": {"Ru": {"isomer_shift_mm_per_s": 0.03, "quadrupole_coupling_mm_per_s": 0, "contact_hyperfine_field_T": null}}}, "ground_state": {"method": "r²SCAN", "program": "dft", "energy_above_hull_meV_per_atom": 70, "magnetic_order": "ferromagnetic"}, "notes_on_the_results": {"notes": ["At Ru the calculation gives a contact hyperfine field of −47.1 T, counted as positive along the crystal's net spin moment.", "By Löwdin's projections, Ru's d orbitals hold 7.53 electrons. These counts move charge from anions to cations, so they compare only between sites with like neighbours, and to about 0.03 electron.", "The remaining notes are on the crystal's structure and ground state.", "The ground state leaves out spin–orbit coupling, which is strong on Ru, and can change or remove the moments, and with them the order and any gap."]}, "run_times": {"this_property": ["r²SCAN single point with electric field gradients (8 atoms, 16×16×16 k-mesh, spin-polarised): 55 s on 16 vCPUs (Intel Xeon).", "r²SCAN single point with electric field gradients (8 atoms, 13×13×13 k-mesh, spin-polarised): 1.9 min on 4 vCPUs (Intel Xeon).", "r²SCAN single point (8 atoms, 1,024 k-points, spin-polarised): 90 s on 4 vCPUs (Intel Xeon).", "Together these used 28 vCPU-minutes."]}}